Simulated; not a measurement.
{"formula": "NaGdHgF6", "space_group": "P3", "property": "refractive index and optical absorption", "method": {"name": "r²SCAN by independent particles, moved to HSE06's gap, without excitons, local fields, phonons or spin–orbit coupling", "program": "dft", "known_error": "We have no test on magnets, and in our tests on 54 other crystals with direct gaps over 1.2 eV, it missed the refractive index measured below the gap by 3% on average."}, "notes": ["In a magnet one shift for all transitions is crude, and those within an ion's own shell, which colour many such crystals, are missing. If p, d or f levels of Hg form a band edge, spin–orbit coupling mixes them, which can brighten a weak or forbidden transition, though not one that parity forbids, and can shrink the spread between polarisations. r²SCAN misplaces the f levels of Gd, so the transitions from or to them are unreliable.", "Spin–orbit coupling, which is left out, narrows the band gap by an estimated 0.20 eV, and may move the onsets by as much.", "The onsets rest on HSE06's gap, which is too narrow in such halides, and leave out excitons, which lower a real edge and so take back part of that error. In our tests on five, that gap lay from 1.5 eV under the measured edge of absorption to 0.3 above it.", "The remaining notes are on the crystal's structure and ground state.", "The gap of a halide in r²SCAN is typically 25 to 35% too narrow, by our tests.", "With spin–orbit coupling a gap in r²SCAN is usually too narrow, so it needn't be nearer the real one than the gap without.", "r²SCAN can choose the wrong magnetic order, or give one to a crystal that really has none."], "caution": "The crystal's structure or ground state is in some doubt; see the notes after the results.", "structure": {"cell": {"a": 6.024, "c": 3.622}, "sites": [["Na", "1a", 0, 0, 0], ["Gd", "1b", "1/3", "2/3", 0.3232], ["Hg", "1c", "2/3", "1/3", 0.8115], ["F", "3d", 0.0928, 0.4004, 0.8211], ["F", "3d", 0.373, 0.3034, 0.3149]], "relaxed_in": "r²SCAN", "starting_structure": "a calculated one, made by putting other elements into a structure from the Materials Project or the Crystallography Open Database and relaxing it with the learned potential PET-OMat"}, "values": {"refractive_index_at_long_wavelengths": 1.63, "electronic_permittivity": 2.65, "refractive_index_at_589_nm": 1.64, "refractive_index_at_589_nm_by_polarisation": {"across c": 1.64, "along c": 1.65}, "birefringence_at_long_wavelengths": 0.013, "birefringence_at_589_nm": 0.014, "abbe_number": 59, "onset_of_direct_absorption_at_1_per_μm_eV": 5.91, "onset_above_band_gap_eV": 0.52, "onset_of_direct_absorption_at_10_per_μm_eV": 6.3, "direct_absorption_at_589_nm_per_μm": 0, "efficiency_of_an_ideal_solar_cell_0.5_μm_thick_by_direct_absorption_percent": 0.0}, "ground_state": {"method": "r²SCAN", "program": "dft", "energy_above_hull_meV_per_atom": 0, "magnetic_order": "ferromagnetic", "kind_of_order_is_decided_in_this_method": false}, "notes_on_the_results": {"notes": ["Every transition is moved up by 1.44 eV, which makes the least direct gap 5.58 eV, as in HSE06. The band gap in HSE06 is 5.38 eV, and without phonons nothing is absorbed between the two.", "The transition across r²SCAN's least direct gap, at Γ, is weak: its Kane energy 2|p|²/m is 0.02 eV, as a mean over polarisations (0.01 across c and 0.04 along c). That is summed over the 4 transitions within about 0.03 eV of the lowest. The first transition at that point whose mean Kane energy is 1 eV or more lies 0.42 eV higher.", "Direct absorption that is under 1 per μm, but can still matter in a thick piece, begins at the least direct gap of 5.58 eV.", "Some polarisation reaches 1 per μm at 5.89 eV, and at 6.02 eV all of them do, a spread of 0.12 eV. By axis, it is first reached at 5.89 eV across c and 6.02 eV along c.", "Up to 13 eV, the mean ε₂, smoothed by 0.1 eV, has peaks of 1.5 at 7.2 eV and 3.2 at 12.1 eV.", "The remaining notes are on the crystal's structure and ground state.", "The magnetic order is undecided, since the lowest states are too close to rank with confidence."]}, "run_times": {"this_property": ["HSE06 single point with band energies (9 atoms, 45 k-points, bands at 4 k-points, spin-polarised): 28 s on 16 vCPUs (AMD EPYC).", "r²SCAN single point with independent-particle optics (9 atoms, 360 k-points, 86 bands, k·p interpolation between the k-points, spin-polarised): 98 s on 4 vCPUs (AMD EPYC).", "r²SCAN single point with independent-particle optics (9 atoms, 360 k-points, 1 k-point for the optics, 28 empty bands, spin-polarised): 1.7 min on 4 vCPUs (AMD EPYC).", "Together these used 21 vCPU-minutes."]}}